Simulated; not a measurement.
{"series": "Permittivity and gap: rock-salt MgO with n times 1 Ba for Mg, with its cations in a quasi-random order, stress-free", "what_changes": "the share", "about": "These values are gathered from the members' own records, and the series may have further members that aren't given here. A pair of members is compared in the methods that have both. The methods disagree on it if two put it in opposite orders, each by more than any stated margin, and it's otherwise too close to tell if one is within that margin. Signs are counted likewise. A percentage is null where the mean size is within the margin. Agreement between methods doesn't show that they're right.", "quantities": [{"quantity": "1000 over the mean static permittivity", "methods_and_checks": [{"for": ["n = 0"], "about": "DFT in VASP at 0 K, in small ordered cells, from structures that the learned potential PET-MAD proposed. Each functional has its own relaxations. Of the checks against measurements that bear on such cells, r²SCAN+rVV10 passed 2 and missed none, as the members' records say. Measured films of about Mg₁₃Be₃O₁₆ have a permittivity of 18 (Lee and others), nearly twice MgO's, which this method misses: r²SCAN+rVV10 gives about 9.6, against MgO's 9.5."}, {"for": ["n = 1 in 16 formula units, Mg₁₅BaO₁₆", "n = 2 in 16 formula units, Mg₁₄Ba₂O₁₆", "n = 4 in 16 formula units, Mg₁₂Ba₄O₁₆"], "about": "DFT in VASP at 0 K, in small ordered cells, from structures that the learned potential PET-MAD proposed. Each functional has its own relaxations. Of the checks against measurements that bear on such cells, r²SCAN+rVV10 passed 2 and missed 1, as the members' records say. It missed the check of changes with doping and alloying. A doped cell is one arrangement in one shape of cell, either of which can decide the sign of a change. Measured films of about Mg₁₃Be₃O₁₆ have a permittivity of 18 (Lee and others), nearly twice MgO's, which this method misses: r²SCAN+rVV10 gives about 9.6, against MgO's 9.5."}], "members": [{"member": "n = 0", "r²SCAN+rVV10": 105.7, "PBEsol": 99.1, "LDA": 106.3}, {"member": "n = 1 in 16 formula units, Mg₁₅BaO₁₆", "r²SCAN+rVV10": 47.3, "PBEsol": 47.7, "LDA": 50.1}, {"member": "n = 2 in 16 formula units, Mg₁₄Ba₂O₁₆", "note": "By formal charges, its ions' shifts give a polarisation in µC/cm² of 48.3 in r²SCAN+rVV10, 45.9 in PBEsol and 46.8 in the LDA. Its own record lists a doubt.", "r²SCAN+rVV10": 86.2, "PBEsol": 80.5, "LDA": 85.3}, {"member": "n = 4 in 16 formula units, Mg₁₂Ba₄O₁₆", "note": "As the cell repeats, its added Ba atoms form endless rows of sites under 4 Å apart. By formal charges, its ions' shifts give a polarisation in µC/cm² of 29.3 in r²SCAN+rVV10, 28.2 in PBEsol and 44.1 in the LDA. The rock-salt cell is at the edge of what counts as that phase, since in the LDA its bonds or its shape have changed by more than the search itself allowed. The rock-salt cell ends in another form in the LDA than in r²SCAN+rVV10 and PBEsol, so their values are for different structures, in which some distances differ by about 0.5 Å or more, even at one volume. Its own record lists a doubt.", "r²SCAN+rVV10": 73.9, "PBEsol": 66.0, "LDA": 43.4}], "agreement": {"margin": 0.8, "all methods": {"on_each_member's_sign": {"agree": 4, "disagree": 0}, "on_each_pair's_order": {"agree": 5, "disagree": 1}}, "PBEsol against r²SCAN+rVV10": {"on_each_member's_sign": {"agree": 4, "disagree": 0}, "on_each_pair's_order": {"agree": 6, "disagree": 0}, "mean_difference": -4.95, "mean_absolute_difference_as_percent_of_the_mean_size": 6.6, "mean_absolute_difference_in_changes_between_members_as_percent_of_their_mean_size": 13.8}, "LDA against r²SCAN+rVV10": {"on_each_member's_sign": {"agree": 4, "disagree": 0}, "on_each_pair's_order": {"agree": 5, "disagree": 1}, "mean_difference": -7.0, "mean_absolute_difference_as_percent_of_the_mean_size": 11.1, "mean_absolute_difference_in_changes_between_members_as_percent_of_their_mean_size": 54.1}}}, {"quantity": "the permittivity between fields of ±1 MV/cm along the most polarisable axis", "methods_and_checks": [{"for": ["n = 0"], "about": "DFT in VASP at 0 K, in small ordered cells, from structures that the learned potential PET-MAD proposed. Each functional has its own relaxations. For such cells it has no check against measurements."}, {"for": ["n = 1 in 16 formula units, Mg₁₅BaO₁₆", "n = 2 in 16 formula units, Mg₁₄Ba₂O₁₆", "n = 4 in 16 formula units, Mg₁₂Ba₄O₁₆"], "about": "DFT in VASP at 0 K, in small ordered cells, from structures that the learned potential PET-MAD proposed. Each functional has its own relaxations. For such cells it has no check against measurements. A doped cell is one arrangement in one shape of cell, either of which can decide the sign of a change."}], "members": [{"member": "n = 0", "r²SCAN+rVV10": 9.47, "PBEsol": 10.1, "LDA": 9.4}, {"member": "n = 1 in 16 formula units, Mg₁₅BaO₁₆", "r²SCAN+rVV10": 21.0, "PBEsol": 20.9, "LDA": 19.9}, {"member": "n = 2 in 16 formula units, Mg₁₄Ba₂O₁₆", "note": "Its own record lists a doubt.", "r²SCAN+rVV10": 12.4, "PBEsol": 13.3, "LDA": 12.6}, {"member": "n = 4 in 16 formula units, Mg₁₂Ba₄O₁₆", "note": "As the cell repeats, its added Ba atoms form endless rows of sites under 4 Å apart. The rock-salt cell is at the edge of what counts as that phase, since in the LDA its bonds or its shape have changed by more than the search itself allowed. The rock-salt cell ends in another form in the LDA than in r²SCAN+rVV10 and PBEsol, so their values are for different structures, in which some distances differ by about 0.5 Å or more, even at one volume. Its own record lists a doubt.", "r²SCAN+rVV10": 14.1, "PBEsol": 18.2, "LDA": 26.6}], "agreement": {"margin": 0.6, "all methods": {"on_each_member's_sign": {"agree": 4, "disagree": 0}, "on_each_pair's_order": {"agree": 5, "disagree": 1}}, "PBEsol against r²SCAN+rVV10": {"on_each_member's_sign": {"agree": 4, "disagree": 0}, "on_each_pair's_order": {"agree": 6, "disagree": 0}, "mean_difference": 1.38, "mean_absolute_difference_as_percent_of_the_mean_size": 10.1, "mean_absolute_difference_in_changes_between_members_as_percent_of_their_mean_size": 35.5}, "LDA against r²SCAN+rVV10": {"on_each_member's_sign": {"agree": 4, "disagree": 0}, "on_each_pair's_order": {"agree": 5, "disagree": 1}, "mean_difference": 2.88, "mean_absolute_difference_as_percent_of_the_mean_size": 24.3, "mean_absolute_difference_in_changes_between_members_as_percent_of_their_mean_size": 113.2}}}, {"quantity": "the gap, in eV", "methods_and_checks": [{"for": ["n = 0"], "about": "DFT in VASP at 0 K, in small ordered cells, from structures that the learned potential PET-MAD proposed. Each functional has its own relaxations, but for the hybrids and any G₀W₀, which are on the r²SCAN+rVV10 structures. Of the checks against measurements that bear on such cells, HSE06 passed 1 and missed none, as the members' records say."}, {"for": ["n = 1 in 16 formula units, Mg₁₅BaO₁₆", "n = 2 in 16 formula units, Mg₁₄Ba₂O₁₆", "n = 4 in 16 formula units, Mg₁₂Ba₄O₁₆"], "about": "DFT in VASP at 0 K, in small ordered cells, from structures that the learned potential PET-MAD proposed. Each functional has its own relaxations, but for the hybrids and any G₀W₀, which are on the r²SCAN+rVV10 structures. Of the checks against measurements that bear on such cells, HSE06 passed 1 and missed none, as the members' records say. A doped cell is one arrangement in one shape of cell, either of which can decide the sign of a change."}], "members": [{"member": "n = 0", "r²SCAN+rVV10": 5.75, "PBEsol": 4.65, "LDA": 5.04, "HSE06": 6.66, "dielectric-dependent hybrid": 8.11, "G₀W₀": 7.8}, {"member": "n = 1 in 16 formula units, Mg₁₅BaO₁₆", "r²SCAN+rVV10": 4.7, "PBEsol": 3.72, "LDA": 3.98, "HSE06": 5.63, "dielectric-dependent hybrid": 6.83}, {"member": "n = 2 in 16 formula units, Mg₁₄Ba₂O₁₆", "note": "Its own record lists a doubt.", "r²SCAN+rVV10": 3.77, "PBEsol": 2.99, "LDA": 3.17, "HSE06": 4.68, "dielectric-dependent hybrid": 5.7}, {"member": "n = 4 in 16 formula units, Mg₁₂Ba₄O₁₆", "note": "As the cell repeats, its added Ba atoms form endless rows of sites under 4 Å apart. The rock-salt cell is at the edge of what counts as that phase, since in the LDA its bonds or its shape have changed by more than the search itself allowed. The rock-salt cell ends in another form in the LDA than in r²SCAN+rVV10 and PBEsol, so their values are for different structures, in which some distances differ by about 0.5 Å or more, even at one volume. Its own record lists a doubt.", "r²SCAN+rVV10": 3.43, "PBEsol": 2.75, "LDA": 3.14, "HSE06": 4.4, "dielectric-dependent hybrid": 5.3}], "agreement": {"margin": 0.02, "all methods": {"on_each_member's_sign": {"agree": 4, "disagree": 0}, "on_each_pair's_order": {"agree": 6, "disagree": 0}}, "PBEsol against r²SCAN+rVV10": {"on_each_member's_sign": {"agree": 4, "disagree": 0}, "on_each_pair's_order": {"agree": 6, "disagree": 0}, "mean_difference": -0.885, "mean_absolute_difference_as_percent_of_the_mean_size": 20.1, "mean_absolute_difference_in_changes_between_members_as_percent_of_their_mean_size": 18.5}, "LDA against r²SCAN+rVV10": {"on_each_member's_sign": {"agree": 4, "disagree": 0}, "on_each_pair's_order": {"agree": 6, "disagree": 0}, "mean_difference": -0.58, "mean_absolute_difference_as_percent_of_the_mean_size": 13.1, "mean_absolute_difference_in_changes_between_members_as_percent_of_their_mean_size": 17.7}, "HSE06 against r²SCAN+rVV10": {"on_each_member's_sign": {"agree": 4, "disagree": 0}, "on_each_pair's_order": {"agree": 6, "disagree": 0}, "mean_difference": 0.93, "mean_absolute_difference_as_percent_of_the_mean_size": 21.1, "mean_absolute_difference_in_changes_between_members_as_percent_of_their_mean_size": 2.5}, "dielectric-dependent hybrid against r²SCAN+rVV10": {"on_each_member's_sign": {"agree": 4, "disagree": 0}, "on_each_pair's_order": {"agree": 6, "disagree": 0}, "mean_difference": 2.07, "mean_absolute_difference_as_percent_of_the_mean_size": 47.0, "mean_absolute_difference_in_changes_between_members_as_percent_of_their_mean_size": 21.2}}}]}